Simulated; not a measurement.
{"formula": "KF", "space_group": "Fm-3m", "property": "relaxed structure and ground state", "method": {"name": "r²SCANh", "program": "dft", "in_general": "The crystal is relaxed with density functional theory in a plane-wave PAW code, using r²SCANh, a hybrid of r²SCAN with a tenth of exact exchange, with spin. DFT starts from a learned potential's guess (PET-MAD or PET-OMat) where that lies near the starting structure, and from the starting structure too where the guess goes far. A few collinear magnetic orders are tried wherever a moment survives, and the relaxation keeps the starting symmetry unless such an order lowers it. All this is at 0 K, for perfectly ordered crystals, without zero-point energy, spin–orbit coupling, a Hubbard U or long-range dispersion forces. Here r²SCAN relaxes each crystal first and searches its magnetic orders. r²SCANh then relaxes it again on a coarser k-mesh, and its energy is corrected to the usual mesh by the change that r²SCAN shows between the two. That leaves an error of about 2 meV per atom in an insulator, and up to 20 in a metal. Where both functionals give a crystal no moments and a gap of over 0.15 eV, and r²SCAN shows that the coarser mesh displaces its structure, that is corrected in the same way."}, "structure": {"cell": {"a": 5.31}, "sites": [["K", "4a", 0, 0, 0], ["F", "4b", 0.5, 0.5, 0.5]], "relaxed_in": "r²SCANh", "starting_structure": "a measured one from the Crystallography Open Database", "before_relaxation": {"space_group": "Fm-3m", "cell": {"a": 5.347}, "sites": [["K", "4a", 0, 0, 0], ["F", "4b", 0.5, 0.5, 0.5]]}}, "values": {"volume_Å3_per_atom": 18.71, "density_g_per_cm3": 2.58, "formation_energy_eV_per_atom": -2.943, "band_gap_eV": 7.93, "least_direct_gap_eV": 7.93, "magnetic_order": "none"}, "measured": ["Measured at an unlisted temperature: a = 5.347 Å (Wyckoff, Crystal Structures, volume 1, 1963; COD 9008652). The relaxed volume is 2.1% smaller."], "notes_on_the_results": {"notes": ["Relaxed KF: space group Fm-3m, 2 atoms in the primitive cell, 18.71 Å³ per atom, 2.58 g/cm³", "Neighbours: K has 6 F at 2.65 Å [KF₆ octahedron]. F has 6 K at 2.65 Å. The shortest K–K distance is 3.75 Å.", "Formation energy: −2.943 eV per atom, from bcc K (space group Im-3m) and F₂ molecules.", "Magnetism: no moments.", "r²SCAN had relaxed the crystal to 18.80 Å³ per atom.", "Band gap (r²SCANh): 7.93 eV, direct, at Γ. On this structure r²SCAN's gap is 6.93 eV, and direct."]}, "run_times": {"this_calculation": ["r²SCAN single point, 4 runs (2 atoms): from 1 s (1,024 k-points) to 2 s (6×6×6 k-mesh, spin-polarised) on 4 vCPUs, summing to 5 s.", "r²SCAN relaxation (2 atoms, 6×6×6 k-mesh, 3 steps): 1 s on 4 vCPUs (Intel Xeon 6975P-C).", "r²SCANh relaxation (2 atoms, 4×4×4 k-mesh, 3 steps): 3 s on 16 vCPUs (Intel Xeon).", "r²SCAN single point with band energies, 2 runs (2 atoms, 6×6×6 k-mesh): 1 s (bands at 68 k-points) and 1 s (bands at 2 k-points) on 4 vCPUs (Intel Xeon).", "r²SCANh single point with band energies (2 atoms, 5×5×5 k-mesh, bands at 2 k-points): 3 s on 16 vCPUs (Intel Xeon).", "Together these used 2.1 vCPU-minutes."]}}